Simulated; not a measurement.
{"formula": "Pd7Au3In", "space_group": "P1", "property": "Bader charges", "method": {"name": "r²SCAN, with Bader's analysis of the density", "program": "our DFT code", "known_error": "In our tests on over 100 crystals, our DFT code's and VASP's mean charges of an element differed by 0.01 e in the median, and by about 0.3 e at most, in perchlorates, where our DFT code's match a calculation with all the electrons."}, "notes": ["Sites are numbered by element in the order of the structure's list, and are given only where an element's atoms differ by 0.05 e or more.", "A Bader charge is not an oxidation state: in a salt it's usually smaller, and in an alloy it also counts how the atoms share the space.", "Our own script averages the atoms' charges, and gives any maximum of the density on a bond between two like atoms of a non-metal or metalloid to those atoms.", "Electrons between the atoms, as in an electride, count as an atom's unless the density has a maximum there.", "The values leave out spin–orbit coupling."], "values": {"mean_charges_e": {"Pd": -0.06, "Au": -0.16, "In": 0.91}, "charges_of_unlike_sites_e": {"Pd1": -0.02, "Pd2": -0.04, "Pd3": -0.03, "Pd4": -0.03, "Pd5": -0.1, "Pd6": -0.09, "Pd7": -0.1, "Au1": -0.24, "Au2": -0.11, "Au3": -0.13}, "mean_basin_volumes_Å3": {"Pd": 15.6, "Au": 17.5, "In": 14.3}}, "structure": {"cell": {"a": 4.885, "b": 4.918, "c": 7.465, "alpha": 89.98, "beta": 95.97, "gamma": 99.77}, "sites": [["Pd", "1a", 0, 0, 0], ["Pd", "1a", 0.0852, 0.1823, 0.3657], ["Pd", "1a", 0.268, 0.5444, 0.0923], ["Pd", "1a", 0.3572, 0.727, 0.4587], ["Pd", "1a", 0.6264, 0.2733, 0.5472], ["Pd", "1a", 0.7231, 0.4553, 0.9109], ["Pd", "1a", 0.9045, 0.818, 0.6371], ["Au", "1a", 0.4589, 0.9095, 0.8199], ["Au", "1a", 0.539, 0.0916, 0.1856], ["Au", "1a", 0.817, 0.6374, 0.2761], ["In", "1a", 0.167, 0.3622, 0.7261]], "relaxed_in": "r²SCAN", "starting_structure": "a calculated one from the Alexandria database"}, "ground_state": {"method": "r²SCAN", "program": "our DFT code", "energy_above_hull_meV_per_atom": 6, "magnetic_order": "none"}, "run_times": {"this_property": ["Our DFT code, r²SCAN single point with Bader charges (11 atoms, 540 k-points): 54 s on 16 vCPUs (AMD EPYC)."]}}